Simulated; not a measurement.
{"formula": "MgRu4Sb12", "space_group": "Im-3", "property": "relaxed structure and formation energy", "method": {"name": "r²SCAN", "program": "dft", "known_error": "On compounds other than oxides and halides in our tests, it missed measured formation enthalpies by 0.06 eV per atom and volumes by 1.6% on average. Its competing phases and elements may have used any of our builds. Put on one zero, their energies agreed within 0.13 meV per atom in nine of ten, but about one magnetic run in fifty ended in another state."}, "notes": ["A learned potential took the relaxation's first steps, and DFT finished it. No distortion of lower symmetry was looked for, except any that an order of spins or orbitals brings, so the crystal may be unstable against one.", "The values with spin–orbit coupling rest on a further run, with no atom moved. All the others leave it out.", "The hull is built from a list of measured and predicted phases of these elements, in the same method. Most of those were relaxed by a learned potential and then loosely by DFT, which in a few left the potential's cell as it was.", "In our tests the cohesive energies of 22 transition metals missed by 0.4 eV per atom on average, and a compound carries its elements' errors in proportion.", "The states at the Fermi level are averaged over about 0.1 eV.", "The formation energy is relative to hcp Mg, hcp Ru and rhombohedral Sb.", "Our list of phases has no other structure of this formula, so none was compared."], "structure": {"cell": {"a": 9.334}, "sites": [["Mg", "2a", 0, 0, 0], ["Ru", "8c", 0.25, 0.25, 0.25], ["Sb", "24g", 0, 0.156, 0.3391]], "relaxed_in": "r²SCAN", "before_relaxation": {"source": "a calculated one from the Alexandria database", "space_group": "Im-3", "cell": {"a": 9.393}, "sites": [["Mg", "2a", 0, 0, 0], ["Ru", "8c", 0.25, 0.25, 0.25], ["Sb", "24g", 0, 0.1565, 0.3375]]}}, "values": {"formation_energy_eV_per_atom": -0.151, "energy_above_hull_meV_per_atom": 101, "cohesive_energy_eV_per_atom": 3.53, "band_gap_eV": 0.0, "states_at_fermi_level_per_eV_per_atom": 0.84, "unenhanced_sommerfeld_coefficient_mJ_per_K2_per_mol_of_atoms": 1.97, "density_g_per_cm3": 7.72, "volume_Å3_per_atom": 23.92, "magnetic_order": "none", "formation_energy_with_spin_orbit_eV_per_atom": -0.151, "band_gap_with_spin_orbit_eV": 0.0, "states_at_fermi_level_with_spin_orbit_per_eV_per_atom": 0.74, "dimensions_of_bonding": 3, "is_polar": false, "nearest_neighbours_Å": {"Ru–Sb": 2.63, "Mg–Sb": 3.48}, "neighbours": {"Mg": "12 Sb at 3.48 Å [distorted icosahedron]", "Ru": "6 Sb at 2.63 Å [octahedron, angles 85 to 95°]", "Sb": "2 Ru at 2.63 Å (125° apart), 2 Sb at 2.91 and 3.00 Å and 1 Mg at 3.48 Å"}, "lowest_mixture_of_other_formulas": [{"formula": "RuSb2", "space_group": "Pnnm", "share_of_atoms": 0.706, "formation_energy_eV_per_atom": -0.286, "structure_is_from": "the Materials Project"}, {"formula": "Sb", "share_of_atoms": 0.196}, {"formula": "Mg3Sb2", "space_group": "Ia-3", "share_of_atoms": 0.098, "formation_energy_eV_per_atom": -0.517, "structure_is_from": "the Materials Project"}], "energy_above_that_mixture_meV_per_atom": 101}, "notes_on_the_results": {"notes": ["The Mg₃Sb₂ in the mixture lies 21 meV per atom below its usual form, which is in space group P-3m1 (COD 1539534).", "The relaxed crystal is itself among the listed phases, one built by analogy with a form of SrRu₄Sb₁₂.", "No lower state came from starting with parallel or opposed spins. The first, coarse run had moments, which died in the relaxation."]}, "run_times": {"relaxation_and_ground_state": ["The learned potential PET-MAD, first guess at the structure, which DFT may not use (17 atoms): 18 s on 4 vCPUs (AMD EPYC).", "r²SCAN single point, 5 runs (17 atoms): from 12 s (5×5×5 k-mesh, light settings) to 34 s (5×5×5 k-mesh, spin-polarised, light settings) on 4 vCPUs (Intel Xeon), summing to 99 s.", "r²SCAN single point, 3 runs (spin-polarised, light settings): from 22 s (17 atoms, 5×5×5 k-mesh) to 28 s (34 atoms, 54 k-points) on 16 vCPUs (Intel Xeon), summing to 73 s.", "r²SCAN relaxation, 3 runs (17 atoms): from 11 s (6×6×6 k-mesh, 3 steps) to 50 s (5×5×5 k-mesh, spin-polarised, 8 steps) on 16 vCPUs (Intel Xeon), summing to 1.7 min.", "r²SCAN single point with band energies (17 atoms, 5×5×5 k-mesh, bands at 35 k-points): 12 s on 16 vCPUs (Intel Xeon).", "r²SCAN single point with density of states (17 atoms, 4×4×4 k-mesh, 8×8×8 k-mesh for the density of states): 14 s on 16 vCPUs (Intel Xeon).", "r²SCAN+SOC single point with density of states (17 atoms, 4×4×4 k-mesh, 8×8×8 k-mesh for the density of states): 32 s on 16 vCPUs (Intel Xeon).", "Together these used 70 vCPU-minutes."]}}